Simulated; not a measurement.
{"formula": "Eu4NiRe2O12", "space_group": "R3m", "property": "band gap", "method": {"name": "HSE06, without phonons or spin–orbit coupling", "program": "our DFT code", "known_error": "In our tests on three rock-salt chalcogenides of divalent europium, HSE06's gap was 1 to 1.5 eV narrower than the measured one, and we have no test on its other compounds."}, "notes": ["With divalent europium this gap depends on the code: VASP's is usually about 0.3 eV narrower than our DFT code's.", "HSE06 with spin–orbit coupling isn't set up here for magnets.", "Spin–orbit coupling, which is left out, may change this gap.", "An atomic sphere holds only a third to three quarters of a 4d or 5d ion's spin.", "Coordinates of k are in the reciprocal axes of the conventional cell.", "The remaining notes are on the crystal's structure and ground state.", "r²SCAN can make the volume of a compound of divalent Eu 5% too small.", "The magnetic orders were compared without spin–orbit coupling, which is strong on Re, and can change which is lowest.", "r²SCAN+U can choose the wrong magnetic order, or give one to a crystal that really has none."], "caution": "Some of these results are doubtful; see the notes after them.", "values": {"band_gap_eV": 0.28, "gap_type": "direct", "valence_top_at": "Γ", "conduction_bottom_at": "Γ", "least_direct_gap_eV": 0.28, "band_gap_with_spin_orbit_eV": null, "sizes_of_the_largest_moments_within_atomic_spheres_μB": {"Eu": 6.8, "Ni": 1.67, "Re": 0.18}}, "structure": {"cell": {"a": 5.517, "c": 26.886}, "sites": [["Eu", "3a", 0, 0, 0], ["Eu", "3a", 0, 0, 0.1554], ["Eu", "3a", 0, 0, 0.4135], ["Eu", "3a", 0, 0, 0.565], ["Ni", "3a", 0, 0, 0.8687], ["Re", "3a", 0, 0, 0.2842], ["Re", "3a", 0, 0, 0.7708], ["O", "9b", 0.1609, 0.8391, 0.3197], ["O", "9b", 0.1702, 0.8298, 0.4844], ["O", "9b", 0.1695, 0.8305, 0.7387], ["O", "9b", 0.1758, 0.8242, 0.9053]], "relaxed_in": "r²SCAN+U (U = 2.4 eV on Ni)", "starting_structure": "a guess, made by putting other elements into another crystal's structure, and relaxing or resizing it with learned potentials"}, "ground_state": {"method": "r²SCAN+U", "program": "our DFT code", "energy_above_hull_meV_per_atom": 121, "band_gap_eV": 0.0, "band_gap_with_spin_orbit_eV": 0.0, "magnetic_order": "ferromagnetic", "kind_of_order_is_decided_in_this_method": false}, "notes_on_the_results": {"notes": ["Both edges belong to the majority spin.", "The valence bands are as high at the zone-boundary point k = (0, 0, 1.5), to within 0.01 eV.", "HSE06 can hold up moments and open a false gap in a compound of a 4d or 5d metal that is really a metal, as many ruthenates and molybdates are.", "The remaining notes are on the crystal's structure and ground state.", "The lowest calculated mixture of competing phases rests on the fitted energy of Ni, with which that metal's compounds are usually off by 0.1 eV for each of its atoms, and seldom by over 0.3. Alloys and other metal-rich compounds of Ni are left out in r²SCAN+U, and one of them might lower the mixture.", "The magnetic order is undecided, since the lowest states are too close to rank with confidence.", "The Re ions lie on a symmetry axis and, by a rough count from the net moment, may have their d level partly filled. Uniform strains that split it led to no clearly lower state, but no run started from a Jahn–Teller distortion that alternates from ion to ion. So r²SCAN+U could have missed a gap that needs such a distortion, or an order of the orbitals or charges.", "r²SCAN puts europium's filled 4f states too high, which often closes a gap, and then makes its magnetic order unreliable. In that functional the crystal's electrons nearly fill whole bands, so the real one may well be a semiconductor.", "Spin–orbit coupling takes the ground state's density of states at the Fermi level from 0.64 to 1.07 per eV per atom. So large a change may come from a sharp peak, and is then unreliable."]}, "run_times": {"this_property": ["Our DFT code, HSE06 single point with band energies, 3 runs (19 atoms, 64 k-points, spin-polarised): from 2.9 min (bands at 3 k-points) to 5.0 min (bands at 7 k-points) on 16 vCPUs (Intel Xeon), summing to 12 min.", "Our DFT code, PBEsol+U single point, 2 runs (19 atoms, 16 k-points, spin-polarised): 14 to 15 s each on 4 vCPUs (Intel Xeon).", "Our DFT code, PBEsol+U search for the lowest filling of the orbitals (19 atoms, 16 k-points, spin-polarised, light settings): 6.1 min on 4 vCPUs (Intel Xeon).", "Together these used 3.8 vCPU-hours."]}}